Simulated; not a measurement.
{"formula": "Cs2Cd2SeS2", "space_group": "C2/m", "property": "relaxed structure and formation energy", "method": {"name": "r²SCAN+rVV10", "program": "dft"}, "notes": ["A learned potential took the relaxation's first steps, and DFT finished it. No distortion of lower symmetry was looked for, except any that an order of spins or orbitals brings, so the crystal may be unstable against one.", "The hull is built from a list of measured and predicted phases of these elements, in the same method. Most of those were relaxed by a learned potential and then loosely by DFT, which in a few left the potential's cell as it was.", "The formation energy is relative to bcc Cs, hcp Cd, trigonal Se and orthorhombic S₈.", "Our list of phases has no other structure of this formula, so none was compared.", "The gap in r²SCAN+rVV10 is typically 20 to 30% too narrow, by our tests."], "values": {"formation_energy_eV_per_atom": -1.068, "energy_above_hull_meV_per_atom": 59, "cohesive_energy_eV_per_atom": 2.93, "band_gap_eV": 1.36, "gap_is_direct": true, "least_direct_gap_eV": 1.36, "density_g_per_cm3": 4.67, "volume_Å3_per_atom": 32.16, "magnetic_order": "none", "dimensions_of_bonding": 3, "is_polar": false, "nearest_neighbours_Å": {"Cd–S": 2.58, "Cd–Se": 2.58, "Cs–Se": 3.48}, "neighbours": {"Cs": "2 Se at 3.48 Å and 4 S (2 at 3.65 and 2 at 3.72 Å)", "Cd": "1 Se at 2.58 Å and 3 S (2 at 2.58 and 1 at 2.66 Å) [CdSeS₃ tetrahedron, angles 101 to 116°]", "Se": "2 Cd at 2.58 Å (180° apart) and 4 Cs at 3.48 Å", "S": "3 Cd (2 at 2.58 and 1 at 2.66 Å) and 4 Cs (2 at 3.65 and 2 at 3.72 Å)"}, "shortest_distances_of_other_pairs_Å": {"Cd–Cd": 3.34, "Cs–Cs": 3.98}, "lowest_mixture_of_other_formulas": [{"formula": "Cs2Cd3S4", "space_group": "Ibam", "share_of_atoms": 0.643, "formation_energy_eV_per_atom": -1.071, "structure_is_by_analogy": true}, {"formula": "Cs2CdSe2", "space_group": "Ibam", "share_of_atoms": 0.357, "formation_energy_eV_per_atom": -1.226, "structure_is_from": "OQMD"}], "energy_above_that_mixture_meV_per_atom": 59}, "structure": {"cell": {"a": 14.663, "b": 4.266, "c": 8.99, "beta": 126.8}, "sites": [["Cs", "4i", 0.4367, 0, 0.6433], ["Cd", "4i", 0.2001, 0, 0.0781], ["Se", "2a", 0, 0, 0], ["S", "4i", 0.1799, 0, 0.7632]], "relaxed_in": "r²SCAN+rVV10", "before_relaxation": {"source": "a calculated one from the Alexandria database", "space_group": "C2/m", "cell": {"a": 15.074, "b": 4.359, "c": 9.118, "beta": 126.45}, "sites": [["Cs", "4i", 0.4408, 0, 0.651], ["Cd", "4i", 0.1986, 0, 0.0769], ["Se", "2a", 0, 0, 0], ["S", "4i", 0.1846, 0, 0.7688]]}}, "notes_on_the_results": {"notes": ["Through its 1 Se and 3 S, Cd shares edges with 2 Cd, and corners with 3 Cd (Cd–S/Se–Cd 111 to 180°). That count leaves out Cs.", "No moments survive from a start with parallel spins.", "The band gap is direct, at Γ. The valence bands are as high at the zone-boundary point k = (1, 0, −0.5), to within 0.01 eV. Here k is in the reciprocal axes of the conventional cell."], "on_the_method": {"known_error": "On compounds with a large volume per atom in our tests, it missed measured formation enthalpies by 0.06 eV per atom and volumes by 1.7% on average. Its competing phases and elements may have used any of our builds. Put on one zero, their energies agreed within 0.13 meV per atom in nine of ten, but about one magnetic run in fifty ended in another state."}}, "run_times": {"relaxation_and_ground_state": ["The learned potential PET-MAD, first guess at the structure, which DFT may not use (7 atoms): 23 s on 4 vCPUs (Intel Xeon).", "r²SCAN+rVV10 single point, 2 runs (7 atoms): 17 s (48 k-points, spin-polarised) and 19 s (200 k-points) on 4 vCPUs (Intel Xeon).", "r²SCAN+rVV10 relaxation (7 atoms, 48 k-points, 5 steps): 21 s on 4 vCPUs (Intel Xeon).", "r²SCAN+rVV10 single point with band energies (7 atoms, 48 k-points, bands at 88 k-points): 12 s on 16 vCPUs (Intel Xeon).", "r²SCAN+rVV10 single point with band energies (7 atoms, 48 k-points, bands at 10 k-points): 9 s on 4 vCPUs (Intel Xeon).", "Together these used 9.1 vCPU-minutes."]}}